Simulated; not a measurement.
{"formula": "Th2Co", "space_group": "C2/m", "property": "orbital make-up of the electronic states", "method": {"name": "r²SCAN, with Löwdin's projections of the states", "program": "our DFT code", "known_error": "In our tests on 61 crystals, our DFT code and VASP agreed within 0.05 eV on a centre and 1 point on a share nine times in ten, but another choice of orbitals often changes a share by 10 to 60% of itself, and typically moves a centre by 0.1 eV, or by 0.3 for an early metal's d and 0.7 for a metal's p."}, "notes": ["Our DFT code projects the states on free atoms' orbitals, made orthogonal by Löwdin's method, and our own script averages over energy, so counts and shares are approximate.", "A shell's centre is the mean energy of the middle 80% of its filled states, over all its element's atoms, and its marks are the means around their 10% and 90% points. Its count includes its share of the bonds, so a formally empty shell has one too.", "Energies are from the Fermi level, and states are counted down to −12 eV, or −17 for Th 6d. A shell may have gaps between its marks, so its centre is a mean and needn't be a level. Weight in a distant band can pull a mark far out, and the centre too.", "Densities of states are of both spins, and are converged to about 5%, except beside narrow peaks and in dips. Those at the Fermi level are averaged over about 0.1 eV, so beside a steep edge they take in its tail.", "The rest of the states lies in shells that aren't named, such as most elements' outer s, or in no orbital, as between the atoms. Most metals' empty p shells aren't projected on, so their neighbours' counts and shares take in part of that weight.", "The d shell of Th is wide enough to take in part of the neighbours' states, so its weight in the filled states and at the Fermi level can be too high.", "The f shell of Th is empty in the free atom, so its count is mixed in from other states, and its weight in the filled states and at the Fermi level depends much on the projection.", "These states are calculated without spin–orbit coupling, which would split Th 5f and Th 6d.", "The remaining notes are on the crystal's structure and ground state.", "r²SCAN puts the magnetic metals Cr, Fe and Co too low in energy beside many of their compounds, so one that has been made can seem unstable, most of all where that element is among its competing phases."], "caution": "The crystal's structure or ground state is in some doubt; see the notes after the results.", "values": {"filled_shells": {"Th 6d": {"electrons_per_atom": 2.9, "centre_eV": -1.92, "lower_mark_eV": -3.4, "upper_mark_eV": -0.4}, "Th 5f": {"electrons_per_atom": 0.5, "centre_eV": -1.28, "lower_mark_eV": -2.7, "upper_mark_eV": -0.2}, "Co 3d": {"electrons_per_atom": 7.9, "centre_eV": -1.86, "lower_mark_eV": -2.8, "upper_mark_eV": -0.9}}, "states_at_the_fermi_level_per_eV_per_atom": 0.89, "mean_states_per_eV_per_atom_in_ranges_from_the_fermi_level": {"−1.5 to 0 eV": 1.25, "−0.3 to 0 eV": 0.87, "0 to 0.3 eV": 1.0, "0 to 1.5 eV": 1.16}, "shares_at_the_fermi_level_percent": {"Th 6d": 49, "Th 5f": 21, "Co 3d": 17, "the rest": 13}, "states_at_the_fermi_level_per_eV_per_atom_of_its_element": {"Th 6d": 0.66, "Th 5f": 0.28, "Co 3d": 0.45}}, "structure": {"cell": {"a": 11.745, "b": 3.663, "c": 8.647, "beta": 127.74}, "sites": [["Th", "4i", 0.0664, 0, 0.3553], ["Th", "4i", 0.3206, 0, 0.9061], ["Co", "4i", 0.355, 0, 0.3585]], "relaxed_in": "r²SCAN", "starting_structure": "a calculated one from the Alexandria database"}, "ground_state": {"method": "r²SCAN", "program": "our DFT code", "energy_above_hull_meV_per_atom": 7, "magnetic_order": "none"}, "notes_on_the_results": {"notes": ["Within 1.5 eV of the Fermi level the density of states, per eV and atom and averaged over about 0.1 eV, is highest (2.33) at the lower end of that range. Within 1.5 eV of the Fermi level it is lowest (0.84) at +0.60 eV.", "The remaining notes are on the crystal's structure and ground state.", "Learned potentials relaxed some other structures of this formula and put them higher, and DFT didn't calculate them, so one may still be lower."]}, "run_times": {"this_property": ["Our DFT code, r²SCAN single point with density of states (6 atoms, 11×11×11 k-mesh, 20×20×20 k-mesh for the density of states): 3.1 min on 16 vCPUs (Intel Xeon)."]}}